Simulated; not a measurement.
{"formula": "MnCu14In", "space_group": "Amm2", "property": "relaxed structure and formation energy", "method": {"name": "r²SCAN", "program": "dft", "known_error": "On magnetic metals in our tests, it missed measured formation enthalpies by 0.08 eV per atom and volumes by 2% on average. Its competing phases and elements may have used any of our builds. Put on one zero, their energies agreed within 0.13 meV per atom in nine of ten, but about one magnetic run in fifty ended in another state."}, "notes": ["A learned potential took the relaxation's first steps, and DFT finished it. No distortion of lower symmetry was looked for, except any that an order of spins or orbitals brings, so the crystal may be unstable against one.", "The hull is built from a list of measured and predicted phases of these elements, in the same method. Most of those were relaxed by a learned potential and then loosely by DFT, which in a few left the potential's cell as it was.", "In our tests the cohesive energies of 22 transition metals missed by 0.4 eV per atom on average, and a compound carries its elements' errors in proportion.", "The states at the Fermi level are averaged over about 0.1 eV.", "A label such as Cu1 counts that element's sites, in the structure's order.", "The formation energy is relative to antiferromagnetic δ-Mn (lower in r²SCAN than its usual form), fcc Cu and tetragonal In.", "Our list of phases has no other structure of this formula, so none was compared.", "r²SCAN can give a metal moments that are too large, or that the real one lacks, and can choose the wrong order."], "caution": "Some of these results are doubtful; see the notes after them.", "values": {"formation_energy_eV_per_atom": 0.044, "energy_above_hull_meV_per_atom": 67, "cohesive_energy_eV_per_atom": 3.72, "band_gap_eV": 0.0, "states_at_fermi_level_per_eV_per_atom": 0.36, "unenhanced_sommerfeld_coefficient_mJ_per_K2_per_mol_of_atoms": 0.85, "density_g_per_cm3": 8.93, "volume_Å3_per_atom": 12.31, "magnetic_order": "antiferromagnetic", "kind_of_order_is_decided_in_this_method": true, "net_moment_μB_per_formula_unit": 0.0, "dimensions_of_bonding": 3, "is_polar": true, "nearest_neighbours_Å": {"Cu–Cu": 2.48, "Cu–In": 2.57, "Mn–Cu": 2.58}, "neighbours": {"Mn": "10 Cu (2 at 2.58, 2 at 2.59 and 6 at 2.64 Å) and 2 In at 2.64 Å [anticuboctahedron]", "Cu1, Cu2 and Cu6": "12 Cu at 2.48 to 2.65 Å [anticuboctahedron]", "Cu3": "11 Cu at 2.55 to 2.64 Å and 1 Mn at 2.64 Å [cuboctahedron]", "Cu4": "11 Cu at 2.52 to 2.64 Å and 1 In at 2.68 Å [cuboctahedron]", "Cu5": "2 In at 2.57 and 2.60 Å, 2 Mn at 2.58 and 2.59 Å and 8 Cu at 2.60 to 2.68 Å [anticuboctahedron]", "Cu7": "10 Cu at 2.48 to 2.71 Å, 1 Mn at 2.64 Å and 1 In at 2.67 Å [cuboctahedron]", "In": "10 Cu at 2.57 to 2.68 Å and 2 Mn at 2.64 Å [anticuboctahedron]"}, "lowest_mixture_of_other_formulas": [{"formula": "Cu", "share_of_atoms": 0.625}, {"formula": "MnCu4In", "space_group": "P6_3mc", "share_of_atoms": 0.375, "formation_energy_eV_per_atom": -0.062, "structure_is_from": "the Materials Project"}], "energy_above_that_mixture_meV_per_atom": 67}, "structure": {"cell": {"a": 8.401, "b": 5.282, "c": 8.877}, "sites": [["Mn", "2a", 0, 0, 0], ["Cu", "2b", 0.5, 0, 0.1568], ["Cu", "2b", 0.5, 0, 0.655], ["Cu", "4c", 0.2534, 0, 0.8248], ["Cu", "4c", 0.2568, 0, 0.3235], ["Cu", "4d", 0, 0.2477, 0.25], ["Cu", "4e", 0.5, 0.251, 0.4039], ["Cu", "8f", 0.2619, 0.2438, 0.0779], ["In", "2a", 0, 0, 0.5025]], "relaxed_in": "r²SCAN", "before_relaxation": {"source": "a guess, made by putting other elements into a known structure and scaling its cell", "space_group": "Amm2", "cell": {"a": 8.561, "b": 5.172, "c": 9.114}, "sites": [["Mn", "2a", 0, 0, 0], ["Cu", "2b", 0.5, 0, 0.1722], ["Cu", "2b", 0.5, 0, 0.6715], ["Cu", "4c", 0.2501, 0, 0.8369], ["Cu", "4c", 0.2509, 0, 0.3353], ["Cu", "4d", 0, 0.25, 0.2502], ["Cu", "4e", 0.5, 0.2492, 0.4219], ["Cu", "8f", 0.2509, 0.2475, 0.0863], ["In", "2a", 0, 0, 0.5008]]}}, "notes_on_the_results": {"notes": ["A non-collinear magnetic order, of which none was calculated, is likely to be lower."]}, "run_times": {"relaxation_and_ground_state": ["The learned potential PET-OMat, first guess at the structure, which DFT may not use (16 atoms): 9 s on 4 vCPUs (Intel Xeon).", "r²SCAN single point (16 atoms, 48 k-points, spin-polarised): 46 s on 4 vCPUs (Intel Xeon).", "r²SCAN single point, 9 runs (spin-polarised): from 32 s (32 atoms, 128 k-points, light settings) to 3.7 min (32 atoms, 384 k-points) on 16 vCPUs, summing to 17 min.", "r²SCAN relaxation, 4 runs (spin-polarised): from 83 s (16 atoms, 1,080 k-points, 5 steps) to 12 min (32 atoms, 384 k-points, 4 steps) on 16 vCPUs, summing to 20 min.", "r²SCAN single point with band energies, 2 runs (32 atoms, 384 k-points, spin-polarised): 3.1 min (bands at 95 k-points) and 5.0 min (bands at 94 k-points) on 16 vCPUs (AMD EPYC).", "Together these used 12 vCPU-hours."]}}